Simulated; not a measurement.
{"material": "amorphous Al₆₃Hf₂₀Mg₁₁Si₆ oxynitride with 8% N", "family": "amorphous high-κ oxides", "design": {"base": "Al", "second": "Si", "second_percent": 6, "third": "Mg", "third_percent": 11, "fourth": "Hf", "fourth_percent": 20, "nitrogen": 8}, "nominal_atomic_percent": {"Al": 25.06, "Hf": 7.95, "Mg": 4.37, "N": 4.82, "O": 55.41, "Si": 2.39}, "method": "One cell of this glass, which learned potentials quenched from the melt and DFT then relaxed. One cell's values scatter about the glass's. Springs kept the hot anions from pairing. So fast a quench leaves more disorder than a real glass has, and the composition may really crystallise or unmix. VASP then calculated the cells in r²SCAN+rVV10 at one k-point, without spin. A cell counts as relaxed if no force is over 0.15 eV/Å. A learned potential proposes how the ions follow a strain or a field, and directions in which it slides are pinned. That can leave one cell's modulus a fifth too high. The moduli are Voigt's averages, an upper bound. Neighbours are counted within 1.32 times the cation's usual distance to its three nearest anions, and their means are over the cations. The mean bond length averages each kind of bond's median. The formation energy is from the elements' crystals and molecules, whose runs had their own cutoff and k-meshes, with no correction. The electrons' responses are plain r²SCAN's. The spectrum is of independent electrons on a finer mesh, with the empty bands raised by HSE06's shift. Tauc's line is fitted where α is 30,000 to 200,000 per cm, and no gap is given where it ends well below the cells' lowest transitions. The index is at 633 nm, from ε∞ in a finite field, with that spectrum's dispersion.", "check_against_measurements": {"summary": "Against measurements on dense films and bulk glasses of oxides and oxynitrides, this method's mean error, and its root-mean-square error in a change, were: density 1% low and 5% (45 cases); Young's modulus 18% low and 21% (29 cases); index 1% high and 3% (34 cases); dielectric constant κ 3% low and 37% (76 cases); Tauc gap 13% low and 23% (31 cases, and 1 with no value). Over amorphous materials of all sorts, they were 1% high and 2% for 50 bond lengths, and 1% high and 13% for 53 coordination numbers. No formation energy or thermal conductivity was compared.", "properties": {"density": {"bar": "met", "least_change_taken_as_resolved": "12%"}, "Young's modulus": {"bar": "missed, with an error in a change of 21% (23% among films), against a bar of 11% and 64% for predicting no change", "least_change_taken_as_resolved": "26%"}, "refractive index": {"bar": "missed, with an error in a change of 4.1% among films, against a bar of 3.5% and 19% for predicting no change", "least_change_taken_as_resolved": "7%"}, "dielectric constant κ": {"bar": "missed, with an error in a change of 37% (45% among films), against a bar of 15% and 90% for predicting no change", "least_change_taken_as_resolved": "57%"}, "Tauc gap": {"bar": "missed, with an error in a change of 23%, against a bar of 9% and 39% for predicting no change", "least_change_taken_as_resolved": "26%"}, "mean bond length": {"bar": "missed, with an error in a change of 2.7% among films, against a bar of 2% and 22% for predicting no change", "least_change_taken_as_resolved": "4%"}, "mean coordination number": {"bar": "missed, with an error in a change of 13% (15% among films), against a bar of 10% and 69% for predicting no change", "least_change_taken_as_resolved": "17%"}}}, "atoms_in_the_cell": {"Al": 25, "Hf": 8, "Mg": 4, "N": 5, "O": 54, "Si": 2}, "density_g_per_cm3": 4.926, "youngs_modulus_gpa": 136.877, "mean_coordination": 4.949, "mean_bond_length_angstrom": 1.908, "formation_energy_ev_per_atom": -3.138, "static_dielectric_constant": 12.298, "refractive_index": 1.834, "tauc_gap_ev": 4.698, "bulk_modulus_gpa": 129.197, "shear_modulus_gpa": 51.713, "electronic_dielectric_constant": 3.289, "hse06_gap_between_levels_at_gamma_ev": 5.03, "failures": [], "structure_from_the_learned_potential": {"cubic_cell_side_angstrom": 10.253, "positions_angstrom": {"Al": [[0.754, 2.841, 9.788], [4.814, 8.04, 9.349], [8.19, 6.34, 1.527], [2.079, 0.207, 3.618], [0.308, 5.733, 9.551], [6.211, 8.77, 7.078], [6.812, 7.663, 4.599], [3.75, 2.503, 9.586], [5.5, 0.315, 4.624], [9.399, 0.554, 1.002], [0.713, 2.372, 2.733], [3.377, 3.365, 2.698], [7.846, 6.65, 7.606], [6.201, 8.762, 2.04], [10.194, 8.904, 6.671], [9.538, 7.259, 4.144], [4.27, 6.359, 3.017], [5.683, 4.093, 4.832], [0.644, 5.486, 2.491], [4.776, 0.568, 7.699], [5.28, 4.99, 8.321], [8.139, 3.965, 7.173], [6.966, 1.326, 9.067], [5.647, 4.187, 1.114], [2.296, 7.895, 4.862]], "Hf": [[6.56, 1.867, 2.46], [8.844, 0.498, 4.27], [1.596, 10.021, 9.282], [3.325, 2.638, 6.062], [8.468, 8.557, 9.734], [8.551, 4.367, 3.988], [1.566, 8.097, 1.361], [4.104, 0.224, 1.104]], "Mg": [[7.937, 4.11, 9.917], [2.58, 7.481, 8.002], [3.16, 5.265, 0.104], [0.582, 5.158, 6.412]], "N": [[2.809, 8.512, 9.958], [0.134, 9.347, 0.328], [4.621, 4.352, 6.736], [4.143, 4.956, 1.902], [5.442, 0.092, 2.744]], "O": [[4.898, 3.914, 9.67], [9.212, 4.923, 2.049], [0.539, 1.575, 8.46], [4.709, 5.649, 4.602], [9.104, 6.642, 10.078], [8.438, 8.746, 4.453], [6.862, 5.434, 0.829], [9.03, 5.553, 6.951], [6.688, 7.915, 8.748], [2.407, 1.839, 3.141], [2.628, 7.076, 3.277], [10.252, 5.496, 4.355], [0.52, 7.89, 5.318], [0.158, 2.003, 1.024], [0.358, 0.371, 3.268], [1.26, 6.065, 8.152], [5.266, 8.86, 0.578], [9.485, 2.601, 3.748], [7.017, 1.326, 4.489], [7.276, 4.041, 5.597], [7.03, 5.184, 8.282], [6.985, 2.748, 0.742], [3.119, 6.958, 6.144], [4.517, 9.007, 7.829], [6.582, 0.228, 7.633], [0.019, 7.287, 2.533], [2.319, 3.602, 9.758], [1.537, 1.801, 5.933], [4.544, 2.361, 1.584], [1.386, 6.06, 0.771], [8.145, 0.33, 9.95], [2.64, 9.581, 2.185], [4.616, 1.05, 5.935], [8.204, 0.617, 2.294], [4.333, 3.06, 4.272], [5.931, 9.074, 5.321], [7.715, 8.112, 1.39], [2.322, 4.519, 5.625], [5.628, 7.531, 3.144], [2.658, 1.173, 0.036], [4.282, 6.389, 8.928], [7.912, 6.431, 3.755], [1.417, 9.102, 7.547], [9.871, 4.128, 9.537], [2.737, 9.534, 4.868], [1.565, 3.973, 2.58], [5.183, 1.103, 9.546], [8.97, 8.207, 7.732], [6.782, 7.166, 6.319], [9.699, 3.159, 6.586], [9.676, 0.387, 6.269], [6.612, 3.822, 3.199], [3.504, 1.842, 7.931], [7.658, 2.739, 8.36]], "Si": [[3.645, 5.442, 5.873], [0.216, 1.771, 6.841]]}}, "structure_relaxed_by_dft": {"cubic_cell_side_angstrom": 10.245, "positions_angstrom": {"Al": [[0.764, 2.832, 9.788], [4.788, 8.039, 9.353], [8.216, 6.338, 1.521], [2.079, 0.202, 3.617], [0.319, 5.726, 9.548], [6.197, 8.761, 7.082], [6.793, 7.648, 4.606], [3.767, 2.506, 9.611], [5.492, 0.318, 4.624], [9.393, 0.544, 1.003], [0.716, 2.362, 2.732], [3.369, 3.367, 2.687], [7.849, 6.643, 7.584], [6.201, 8.756, 2.048], [10.174, 8.903, 6.661], [9.521, 7.255, 4.137], [4.26, 6.359, 3.021], [5.679, 4.09, 4.817], [0.655, 5.479, 2.497], [4.772, 0.578, 7.704], [5.291, 4.991, 8.321], [8.127, 3.96, 7.158], [6.964, 1.331, 9.072], [5.661, 4.2, 1.132], [2.286, 7.889, 4.866]], "Hf": [[6.546, 1.875, 2.457], [8.825, 0.497, 4.255], [1.597, 10.019, 9.274], [3.333, 2.636, 6.065], [8.428, 8.547, 9.72], [8.558, 4.367, 4.004], [1.549, 8.086, 1.362], [4.092, 0.216, 1.104]], "Mg": [[7.939, 4.099, 9.907], [2.572, 7.487, 7.994], [3.171, 5.265, 0.099], [0.59, 5.163, 6.407]], "N": [[2.814, 8.501, 9.951], [0.138, 9.336, 0.323], [4.627, 4.351, 6.735], [4.143, 4.961, 1.899], [5.43, 0.09, 2.745]], "O": [[4.911, 3.921, 9.672], [9.214, 4.91, 2.054], [0.539, 1.574, 8.453], [4.698, 5.642, 4.598], [9.116, 6.648, 10.066], [8.416, 8.737, 4.442], [6.889, 5.423, 0.824], [9.014, 5.548, 6.884], [6.671, 7.907, 8.744], [2.414, 1.825, 3.125], [2.601, 7.059, 3.282], [0.019, 5.504, 4.344], [0.51, 7.903, 5.3], [0.155, 2.0, 1.025], [0.355, 0.362, 3.264], [1.257, 6.069, 8.143], [5.269, 8.849, 0.584], [9.483, 2.593, 3.748], [7.005, 1.335, 4.48], [7.259, 4.013, 5.584], [7.044, 5.179, 8.273], [6.989, 2.733, 0.728], [3.104, 6.95, 6.144], [4.503, 9.008, 7.832], [6.576, 0.224, 7.643], [10.225, 7.28, 2.506], [2.326, 3.603, 9.766], [1.543, 1.795, 5.937], [4.532, 2.366, 1.563], [1.393, 6.048, 0.773], [8.151, 0.328, 9.936], [2.631, 9.565, 2.183], [4.622, 1.056, 5.941], [8.189, 0.612, 2.285], [4.34, 3.047, 4.255], [5.924, 9.069, 5.322], [7.712, 8.102, 1.391], [2.318, 4.507, 5.634], [5.625, 7.522, 3.148], [2.648, 1.178, 0.036], [4.281, 6.384, 8.915], [7.903, 6.413, 3.78], [1.404, 9.103, 7.537], [9.872, 4.121, 9.517], [2.752, 9.523, 4.862], [1.569, 3.964, 2.579], [5.177, 1.103, 9.547], [8.949, 8.195, 7.715], [6.754, 7.152, 6.323], [9.683, 3.154, 6.57], [9.662, 0.389, 6.258], [6.608, 3.836, 3.175], [3.51, 1.864, 7.938], [7.646, 2.74, 8.346]], "Si": [[3.643, 5.434, 5.878], [0.211, 1.767, 6.831]]}}, "run_times": ["melt and quench on the learned potential PET-MAD-S 1.6 (with VASP's single points, to correct its pressure), 6 runs (98 to 103 atoms): 5,659 to 6,698 s each on 4 vCPUs (AMD EPYC, Intel Xeon).", "r²SCAN+rVV10 relaxation in VASP, 6 runs (98 to 103 atoms): 220 to 549 s each on 16 vCPUs (AMD EPYC).", "r²SCAN response to a field in VASP, 4 runs (98 to 101 atoms): 877 to 1,138 s each on 16 vCPUs (AMD EPYC, Intel Xeon).", "r²SCAN+rVV10 force constants in VASP, 4 runs (98 to 101 atoms): 422 to 2,281 s each on 16 vCPUs (AMD EPYC).", "r²SCAN+rVV10 elastic constants in VASP, 6 runs (98 to 103 atoms): 563 to 866 s each on 16 vCPUs (AMD EPYC, Intel Xeon).", "HSE06 levels in VASP, 4 runs (98 to 101 atoms): 125 to 178 s each on 16 vCPUs (AMD EPYC).", "r²SCAN optical spectrum in VASP, 4 runs (98 to 101 atoms): 380 to 1,141 s each on 16 vCPUs (AMD EPYC)."]}